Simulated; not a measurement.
{"material": "Pm-3n Nb₃Pt(111) on P6₃/mmc Tc(0001)", "family": "joints between two conductors", "design": {"substrate": "Tc", "film": "Nb3Pt", "fit": 1}, "method": "One abrupt interface between two stoichiometric slabs in vacuum, at 0 K, with the film strained to the substrate. Indices are on the axes of each space group's standard setting. Each crystal was relaxed beforehand in r²SCAN+rVV10 in VASP. The learned potential PET-MAD ranked its faces and endings, and with D3 chose the arrangement, and but for magnetic metals and some other magnets set the film's thinning and inner displacements and each slab's far face, which DFT holds as they are. r²SCAN+rVV10 in our DFT code (PAW, 480 eV, dipole correction) relaxed up to 6 Å on each side of the interface, and the same atoms of each slab alone, for up to three pairs of endings. The values are those of the pair with the highest work of separation less the cost of its two cuts, which is the potential's less what the bare slabs gain in DFT.", "check_against_measurements": {"summary": "The works were compared with published values for 30 pairs. The 6 pairs of solid elements, whose values rest on estimated surface energies, were 0.27 J/m² off (root mean square), but the 24 of a metal on a carbide, nitride or boride, mostly measured as liquid drops and then raised by 28% (the median by which the solid metals' calculated surface energies exceed their liquids' measured surface tensions), were 1.3 J/m² too high on average, and their differences hardly beat predicting none (1.15 against 1.26 J/m²). The work functions of 41 faces, nearly all of elements, were 0.31 eV off, and 0.11 eV too low on average. Works between other compounds, and the distance, are unchecked. About a fifth of the library was added after this comparison: most of its magnets, ordered alloys and semimetals, every crystal of over 24 atoms, and those with Pr, Nd or a noble gas.", "properties": {"work of separation": {"bar": "missed, with an error in a change of 1.18 J/m², against a bar of 0.45 and 1.44 for predicting no change", "least_change_taken_as_resolved": "1.45 J/m²"}, "contact potential": {"bar": "missed, with an error in a change of 0.41 eV, against a bar of 0.30 and 0.82 for predicting no change", "least_change_taken_as_resolved": "0.45 eV"}}}, "warnings": ["Nothing tests how far the two crystals would react in time, or whether this interface could be grown. Other faces, endings or oxygen contents can give very different values."], "substrate": {"formula": "Tc", "space_group": "P6_3/mmc", "lattice_lengths_A": [2.733, 2.733, 4.377], "face": "(0001)", "cells_in_the_ending": 1, "outer_planes_before_relaxing": "Tc, Tc at 2.2 Å", "bare_work_function_eV": 4.77}, "film": {"formula": "Nb3Pt", "space_group": "Pm-3n", "lattice_lengths_A": [5.159, 5.159, 5.159], "face": "(111)", "cells_in_the_ending": 1, "outer_planes_before_relaxing": "Pt, Nb₃ at 0.7 Å, Pt at 1.5 Å, Nb₃ at 2.2 Å", "on_the_relaxed_bare_face": "each element's outermost atom lies at a depth of 0.0 Å for Pt and 0.5 Å for Nb", "note": "The lattice lengths are the unstrained crystal's, and the bare levels the strained film's.", "bare_work_function_eV": 4.02}, "fit": "1 cell of Nb₃Pt(111) on 7 of Tc(0001), with [1-10] along [5-4-10], in 45.3 Å² and 74 atoms; the film is strained by −0.9% and −0.9% in the plane and +1.4% along its normal", "values": {"work_of_separation_J_per_m2": 4.64, "shortest_distance_across_A": 2.58, "contact_potential_eV": -0.75}, "standard_errors": {"work_of_separation_J_per_m2": 0.07, "contact_potential_eV": 0.05, "shortest_distance_across_A": 0.09}, "definitions": {"work_of_separation_J_per_m2": "The energy to part the interface into two relaxed slabs, with the film still strained.", "shortest_distance_across_A": "The shortest distance between an atom of the substrate and one of the film.", "contact_potential_eV": "The film's work function less the substrate's, on the bare faces that join.", "standard_errors": "Rough allowances for tied endings, a field in a slab, charge in r²SCAN's bands or a semimetal's gap on the k-mesh. They aren't statistical, and leave out the method's own error."}, "search": ["the learned potential PET-MAD, with D3's dispersion, relaxed 64 placings of 2 pairs of endings, and has a work of separation of 5.39 J/m² for this one", "Tc ends, before relaxing and in one cell of its face, in Tc, Tc at 2.2 Å", "Nb₃Pt ends, before relaxing and in one cell of its face, in Pt, Nb₃ at 0.7 Å, Pt at 1.5 Å, Nb₃ at 2.2 Å"], "other_endings": ["in the same DFT with Nb₃Pt ending in Nb₃, Pt at 0.7 Å, Nb₃ at 1.5 Å, Pt at 2.2 Å, which ranks 0.13 J/m² behind: contact potential −0.85 eV and work of separation 4.50 J/m², with a bare work function of 3.92 eV for Nb₃Pt and Nb–Tc nearest across (its joined cell's furthest atom, of Tc, moved 0.79 Å)", "another pair of endings ties with the first, in this ranking or in the potential's alone, so its values could have come first"], "bonding": "shortest distance across 2.58 Å (Nb–Tc, the film's atom first); contacts within 1.17 times their covalent radii and 0.7 Å of both atoms' shortest: Nb–Tc 26.5 per nm² at 2.58–3.12 Å, Pt–Tc 19.9 per nm² at 2.73–3.13 Å", "structure": {"cell_A": [[-1.367, 7.101, 0.0], [-5.467, -4.734, 0.0], [0.0, 0.0, 38.4]], "symbols": "Tc Tc Tc Tc Tc Tc Tc Tc Tc Tc Tc Tc Tc Tc Tc Tc Tc Tc Tc Tc Tc Tc Tc Tc Tc Tc Tc Tc Tc Tc Tc Tc Tc Tc Tc Tc Tc Tc Tc Tc Tc Tc Nb Nb Nb Pt Nb Nb Nb Pt Nb Nb Nb Pt Nb Nb Nb Pt Nb Nb Nb Pt Nb Nb Nb Pt Nb Nb Nb Pt Nb Nb Nb Pt", "substrate_atoms": 42, "positions_from_the_learned_potential_A": [[-4.09, -0.79, 7.52], [-2.73, -1.57, 9.62], [-4.1, -0.79, 11.83], [-2.73, -1.58, 14.01], [-4.03, -0.7, 16.19], [-2.74, -1.59, 18.48], [-5.46, 1.58, 7.52], [-4.09, 0.8, 9.62], [-5.47, 1.58, 11.83], [-4.14, 0.8, 13.97], [-5.46, 1.58, 16.76], [-3.91, 1.03, 18.94], [-2.73, 1.58, 7.52], [-1.36, 0.8, 9.62], [-2.73, 1.58, 11.83], [-1.39, 0.77, 14.02], [-2.84, 1.58, 16.1], [-1.42, 0.72, 18.09], [-4.09, 3.95, 7.52], [-2.73, 3.16, 9.62], [-4.1, 3.94, 11.83], [-2.73, 3.19, 14.02], [-4.21, 3.95, 16.17], [-2.77, 3.22, 18.1], [-5.46, -3.15, 7.52], [-5.46, 3.16, 9.62], [-5.47, -3.16, 11.83], [-5.45, 3.11, 13.97], [-5.42, -3.26, 16.11], [-5.8, 3.2, 18.96], [-1.36, 3.95, 7.52], [-5.46, -1.57, 9.62], [-1.37, 3.94, 11.83], [-5.44, -1.6, 14.02], [-1.3, 4.03, 16.11], [-5.4, -1.6, 18.1], [-1.36, -0.79, 7.52], [-1.36, 5.53, 9.62], [-1.37, -0.79, 11.83], [-1.34, 5.55, 13.96], [-1.32, -0.9, 16.18], [-1.25, 5.21, 18.95], [-5.31, -3.16, 30.88], [-2.81, 1.43, 30.88], [-1.45, 4.07, 30.87], [-5.46, 1.57, 30.25], [-4.44, -1.1, 29.61], [-1.45, -0.36, 29.6], [-3.68, 3.79, 29.6], [-1.37, 2.35, 28.62], [-3.76, 0.93, 28.09], [-1.4, 5.14, 28.09], [-4.4, -3.74, 28.08], [-2.73, -1.59, 27.29], [-3.1, 2.95, 26.55], [-5.45, -1.18, 26.55], [-1.02, 0.55, 26.54], [-5.47, 1.56, 25.83], [-2.39, 4.92, 25.06], [-4.1, -2.78, 25.06], [-3.08, 0.18, 25.07], [-1.37, 2.35, 24.3], [-0.33, -0.19, 23.57], [-4.1, 2.73, 23.57], [-5.15, -0.21, 23.57], [-2.74, -1.59, 22.8], [-5.04, -3.0, 22.1], [-2.8, 1.11, 22.11], [-1.73, 4.21, 22.1], [-5.46, 1.56, 21.28], [-4.45, -0.94, 20.5], [-1.31, -0.43, 20.51], [-3.81, 3.7, 20.51], [-1.37, 2.35, 20.24]], "relaxed_positions_A": [[-4.09, -0.79, 7.52], [-2.73, -1.57, 9.62], [-4.1, -0.79, 11.83], [-2.74, -1.58, 14.02], [-4.03, -0.67, 16.19], [-2.73, -1.59, 18.35], [-5.46, 1.58, 7.52], [-4.09, 0.8, 9.62], [-5.47, 1.58, 11.83], [-4.13, 0.79, 13.92], [-5.47, 1.57, 16.61], [-3.87, 1.04, 18.92], [-2.73, 1.58, 7.52], [-1.36, 0.8, 9.62], [-2.73, 1.58, 11.83], [-1.4, 0.78, 13.99], [-2.82, 1.55, 16.13], [-1.4, 0.71, 18.07], [-4.09, 3.95, 7.52], [-2.73, 3.16, 9.62], [-4.1, 3.94, 11.83], [-2.73, 3.18, 13.99], [-4.23, 3.93, 16.19], [-2.77, 3.21, 18.07], [-5.46, -3.15, 7.52], [-5.46, 3.16, 9.62], [-5.47, -3.16, 11.83], [-5.46, 3.13, 13.91], [-5.4, -3.23, 16.12], [-5.8, 3.22, 18.92], [-1.36, 3.95, 7.52], [-5.46, -1.57, 9.62], [-1.37, 3.94, 11.83], [-5.46, -1.6, 13.99], [-1.34, 4.03, 16.12], [-5.39, -1.58, 18.07], [-1.36, -0.79, 7.52], [-1.36, 5.53, 9.62], [-1.37, -0.79, 11.83], [-1.35, 5.55, 13.92], [-1.29, -0.91, 16.18], [-1.25, 5.19, 18.92], [-5.3, -3.16, 30.88], [-2.81, 1.43, 30.87], [-1.44, 4.07, 30.87], [-5.46, 1.57, 30.25], [-4.44, -1.09, 29.61], [-1.44, -0.36, 29.6], [-3.67, 3.79, 29.6], [-1.37, 2.35, 28.62], [-3.76, 0.93, 28.08], [-1.4, 5.15, 28.08], [-4.4, -3.74, 28.08], [-2.73, -1.59, 27.29], [-3.1, 2.95, 26.55], [-5.44, -1.17, 26.55], [-1.01, 0.56, 26.54], [-5.46, 1.57, 25.82], [-2.38, 4.92, 25.06], [-4.11, -2.78, 25.06], [-3.07, 0.2, 25.06], [-1.36, 2.36, 24.29], [-0.34, -0.22, 23.54], [-4.1, 2.76, 23.54], [-5.11, -0.2, 23.54], [-2.73, -1.59, 22.83], [-5.04, -2.99, 22.09], [-2.79, 1.12, 22.09], [-1.72, 4.22, 22.09], [-5.46, 1.57, 21.23], [-4.42, -0.94, 20.49], [-1.33, -0.45, 20.49], [-3.81, 3.73, 20.49], [-1.36, 2.36, 20.25]], "largest_force_eV_per_A": 0.015}, "run_times": ["structure search with the learned potential PET-MAD and D3 (74 atoms): 176 s on 16 vCPUs (AMD EPYC).", "r²SCAN+rVV10 relaxation of a slab in our DFT code, 5 runs (32 to 74 atoms): 53 to 532 s each on 16 vCPUs (AMD EPYC).", "r²SCAN+rVV10 single point of a slab in our DFT code, 5 runs (32 to 74 atoms): 38 to 216 s each on 16 vCPUs (AMD EPYC)."]}